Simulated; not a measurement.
{"formula": "Sc3Se", "space_group": "I-4", "property": "Bader charges", "method": {"name": "r²SCAN, with Bader's analysis of the density", "program": "our DFT code", "known_error": "In our tests on over 100 crystals, our DFT code's and VASP's mean charges of an element differed by 0.01 e in the median, and by about 0.3 e at most, in perchlorates, where our DFT code's match a calculation with all the electrons."}, "notes": ["Sites are numbered by element in the order of the structure's list, and are given only where an element's atoms differ by 0.05 e or more.", "A Bader charge is not an oxidation state: in a salt it's usually smaller, and in an alloy it also counts how the atoms share the space.", "Our own script averages the atoms' charges, and gives any maximum of the density on a bond between two like atoms of a non-metal or metalloid to those atoms.", "Electrons between the atoms, as in an electride, count as an atom's unless the density has a maximum there."], "caution": "The crystal's structure or ground state is in some doubt; see the notes after the results.", "values": {"mean_charges_e": {"Sc": 0.64, "Se": -1.87}, "charges_of_unlike_sites_e": {"Sc1": 0.87, "Sc2": 0.58, "Sc3": 0.47}, "mean_basin_volumes_Å3": {"Sc": 18.5, "Se": 29.0}, "electrons_outside_the_atoms_per_formula_unit": 0.06}, "structure": {"cell": {"a": 11.178, "c": 5.433}, "sites": [["Sc", "8g", 0.0333, 0.1377, 0.225], ["Sc", "8g", 0.083, 0.6065, 0.0104], ["Sc", "8g", 0.1762, 0.7151, 0.5044], ["Se", "8g", 0.0458, 0.1984, 0.7193]], "relaxed_in": "r²SCAN", "starting_structure": "a calculated one from the Alexandria database"}, "ground_state": {"method": "r²SCAN", "program": "our DFT code", "energy_above_hull_meV_per_atom": 91, "magnetic_order": "ferromagnetic"}, "notes_on_the_results": {"notes": ["The density has maxima away from the nuclei, whose 0.06 electrons per formula unit belong to no atom.", "The remaining notes are on the crystal's structure and ground state.", "Another structure of this formula, one from Alexandria in space group Cmcm, lies 66 meV per atom below the crystal.", "DFT often gives a metal weak moments that the real one lacks, so this one's may not be real."]}, "run_times": {"this_property": ["Our DFT code, r²SCAN single point with Bader charges (16 atoms, 320 k-points, spin-polarised): 2.0 min on 16 vCPUs (AMD EPYC)."]}}